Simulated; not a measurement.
{"formula": "Ba2Zn3InAl4", "space_group": "P-4m2", "property": "orbital make-up of the electronic states", "method": {"name": "r²SCAN, with Löwdin's projections of the states", "program": "our DFT code", "known_error": "In our tests on 61 crystals, our DFT code and VASP agreed within 0.05 eV on a centre and 1 point on a share nine times in ten, but another choice of orbitals often changes a share by 10 to 60% of itself, and typically moves a centre by 0.1 eV, or by 0.3 for an early metal's d and 0.7 for a metal's p."}, "notes": ["Our DFT code projects the states on free atoms' orbitals, made orthogonal by Löwdin's method, and our own script averages over energy, so counts and shares are approximate.", "A shell's centre is the mean energy of the middle 80% of its filled states, over all its element's atoms, and its marks are the means around their 10% and 90% points. Its count includes its share of the bonds, so a formally empty shell has one too.", "In our tests against measurement (in arXiv:1505.05245 and arXiv:2007.11150), r²SCAN put the d states of Zn and Cd 1.6 to 3.2 eV too high.", "Energies are from the Fermi level, and states are counted down to −17 eV. A shell may have gaps between its marks, so its centre is a mean and needn't be a level. Weight in a distant band can pull a mark far out, and the centre too.", "Densities of states are of both spins, and are converged to about 5%, except beside narrow peaks and in dips. Those at the Fermi level are averaged over about 0.1 eV, so beside a steep edge they take in its tail.", "The rest of the states lies in shells that aren't named, such as most elements' outer s, or in no orbital, as between the atoms. Most metals' empty p shells aren't projected on, so their neighbours' counts and shares take in part of that weight.", "The empty d shell of Ba is projected on for the shares, and not for the counts.", "The d shell of Ba is wide enough to take in part of the neighbours' states, so its weight at the Fermi level can be too high.", "These states are calculated without spin–orbit coupling, which would split Ba 5p and In 5p."], "values": {"filled_shells": {"Ba 5p": {"electrons_per_atom": 6.0, "centre_eV": -13.3, "lower_mark_eV": -13.4, "upper_mark_eV": -12.3}, "Zn 3d": {"electrons_per_atom": 10.0, "centre_eV": -7.29, "lower_mark_eV": -7.5, "upper_mark_eV": -7.2}, "In 5s": {"electrons_per_atom": 1.1, "centre_eV": -6.01, "lower_mark_eV": -8.3, "upper_mark_eV": -2.5}, "In 5p": {"electrons_per_atom": 2.6, "centre_eV": -2.99, "lower_mark_eV": -7.0, "upper_mark_eV": -0.7}, "Al 3p": {"electrons_per_atom": 2.8, "centre_eV": -2.3, "lower_mark_eV": -7.1, "upper_mark_eV": -0.4}}, "states_at_the_fermi_level_per_eV_per_atom": 0.38, "mean_states_per_eV_per_atom_in_ranges_from_the_fermi_level": {"−1.5 to 0 eV": 0.53, "−0.3 to 0 eV": 0.42, "0 to 0.3 eV": 0.36, "0 to 1.5 eV": 0.27}, "shares_at_the_fermi_level_percent": {"Al 3p": 47, "Ba 5d": 28, "In 5p": 6, "Zn 3d": 1, "In 5s": 1, "the rest": 17}, "states_at_the_fermi_level_per_eV_per_atom_of_its_element": {"Ba 5d": 0.54, "Zn 3d": 0.012, "In 5s": 0.031, "In 5p": 0.24, "Al 3p": 0.44}}, "structure": {"cell": {"a": 4.531, "c": 11.356}, "sites": [["Ba", "2g", 0, 0.5, 0.2547], ["Zn", "1a", 0, 0, 0], ["Zn", "2g", 0, 0.5, 0.6258], ["In", "1b", 0.5, 0.5, 0], ["Al", "1c", 0.5, 0.5, 0.5], ["Al", "1d", 0, 0, 0.5], ["Al", "2g", 0, 0.5, 0.8607]], "relaxed_in": "r²SCAN", "starting_structure": "a calculated one from the Alexandria database"}, "ground_state": {"method": "r²SCAN", "program": "our DFT code", "energy_above_hull_meV_per_atom": 46, "magnetic_order": "none"}, "notes_on_the_results": {"notes": ["Within 1.5 eV of the Fermi level the density of states, per eV and atom and averaged over about 0.1 eV, is highest (0.68) at −0.75 eV. It stays above half of that from −1.73 to +0.28 eV, which reaches beyond those 1.5 eV. Within 1.5 eV of the Fermi level it is lowest (0.17) at +1.00 eV."]}, "run_times": {"this_property": ["Our DFT code, r²SCAN single point with density of states, 2 runs (10 atoms, 192 k-points, 1,350-point k-mesh for the density of states): 26 to 27 s each on 16 vCPUs (AMD EPYC).", "Of these, the runs added for the analysis of the shells (methods run: r²SCAN) used 7.2 vCPU-minutes.", "Of these, the runs added for the analysis of the Fermi level (methods run: r²SCAN) used 6.9 vCPU-minutes.", "A calculation may also rest on runs that weren't added for it."]}}